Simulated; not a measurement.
{"property": "binding energies and charge levels of a defect pair", "host": "zinc-blende AlAs", "formula": "AlAs", "space_group": "F-43m", "defect": "Be on a site of Al next to Be on a site of Al", "symbol": "Be_Al–Be_Al", "method": "The defects' values and the gaps are calculated by DFT, and not measured. The main ones are the hybrid HSE06's, with r²SCAN's beside them where those were obtained. The program is the DFT code, a plane-wave PAW code, at 420 eV, with one mean-value k-point in each supercell. In every functional the cell is held at r²SCAN's lattice, and the host's sites and the distances between them are r²SCAN's. At each charge r²SCAN relaxed many starts in the small cell (sites, bonds made or broken, spins and random moves), and the best of those in the main cell. HSE06 then relaxed the best few at the charges that might be stable, with further starts where a carrier might settle on one atom. In the main cell the lowest states' energies add r²SCAN's change from that k-point to a 2×2×2 mesh. Charged cells have Kumagai and Oba's correction (Phys. Rev. B 89, 195205), by our own code, with the static permittivity. Band edges are the perfect crystal's in the same functional, a hybrid's from a coarse mesh plus r²SCAN's change to a fine one, and they aren't shifted to the measured gap. As a check of the size, r²SCAN's lowest structures were relaxed again in the large cell. There is no spin–orbit coupling, dispersion term or vibrational energy. Each run's spin is collinear and fixed. Open shells with no net spin were tried only on dangling bonds in a covalent crystal, or where some moments had turned over by themselves. Holes on separate anions were mostly tried only with parallel spins, so their net spin is undecided.", "known_error": "Against 60 measured levels of pairs, most of them in Si and none a deep one in an oxide, this method's HSE06 missed by 0.09 eV on average and by at most 0.42, so close levels or spins may be in the wrong order, and 14 of the 60 came out metastable or at or beyond a band's edge. Against 18 measured binding energies HSE06 missed by 0.21 eV on average and by at most 0.74, nearly always binding too strongly. Other functionals' values weren't checked against measurements. Levels in wide-gap oxides and nitrides are probably less sure, since they move with the share of exact exchange. The large cell moved about 95% of r²SCAN's levels and bindings by 0.09 eV or less, though it tends to move a layered host's further. Searching 61 defects again, with three times the random moves, found a lower state in HSE06 for 5 of them, by 0.2 to 0.5 eV, and at 7 of 183 stable charges.", "definitions": "The two parts are nearest neighbours of their kinds of site, and an interstitial lies beside its partner or on an atom beside it. A binding energy is the separate parts' energy less the pair's, so it's positive where they attract. At a fixed charge the parts share it in the cheapest way that their counted states allow, which may leave a hole (h⁺) or an electron (e⁻) to the crystal. At a given Fermi level each has its own stable charge, and electrons come and go at that level. A neutral defect is the lowest of its neutral state and its charged ones with their carriers given to the crystal, at the band's edge or self-trapped. Each charge has the lowest sites, shape and spin that were found for it, so a level may join states on unlike sites. Levels are thermodynamic. Stable charges, structures and unlabelled values are HSE06's. A level at or just beyond an edge is of a localised state, and may lie inside the real gap, above all where HSE06's is too narrow. Another functional's values are for the same charges, from its own valence band, and may lie outside its own gap. They're left out where no such state was obtained in it, or its lowest isn't counted. A state isn't counted if a carrier has over 30% of its weight spread on the far half of the atoms, so shallow, hydrogen-like levels are missing, and such a donor or acceptor shows as charged across the gap. Nor is one in which the host breaks down at an extreme charge, by joining its anions with more holes than the parts bring or by further atoms leaving their sites, though most that have a milder charge's shape do count, as do most pairs with v_O at +2. Such states weren't searched in full. A state's energy is its cell's less the perfect cell's, with its electrons exchanged at the valence band's top and no reservoir for its atoms. Its nearest atoms are in Å from its middle. An atom's moment is the spin in its share of the cell, which can be a neighbour's dangling bond's. A small v is a vacancy.", "notes_with_values_in_HSE06_unless_they_name_another_method": [], "band_gap_eV": {"HSE06": 2.09, "r2SCAN": 1.82}, "binding_energies": {"at_fixed_charge": [{"reaction": "Be_Al(-1) + Be_Al(-1) + 2 h⁺ → Be_Al–Be_Al(0)", "binding_eV": {"HSE06": 0.34}}, {"reaction": "Be_Al(-1) + Be_Al(-1) + h⁺ → Be_Al–Be_Al(-1)", "binding_eV": {"HSE06": 0.01}}, {"reaction": "Be_Al(-1) + Be_Al(-1) → Be_Al–Be_Al(-2)", "binding_eV": {"HSE06": -0.4, "r2SCAN": -0.39, "r2SCAN_in_the_large_cell": -0.39}}], "by_fermi_level_in_HSE06": [{"fermi_level": "the valence band's top", "reaction": "Be_Al(-1) + Be_Al(-1) → Be_Al–Be_Al(0) + 2 e⁻", "binding_eV": {"HSE06": 0.34}}, {"fermi_level": "mid-gap", "reaction": "Be_Al(-1) + Be_Al(-1) → Be_Al–Be_Al(-2)", "binding_eV": {"HSE06": -0.4}}, {"fermi_level": "the conduction band's bottom", "reaction": "Be_Al(-1) + Be_Al(-1) → Be_Al–Be_Al(-2)", "binding_eV": {"HSE06": -0.4}}], "between_neutral_defects_in_HSE06": {"binding_eV": {"HSE06": 0.34}, "with_their_carriers_in_the_crystal": ["Be_Al(-1)"]}, "further_apart_in_r2SCAN": {"charge": -2, "about": "Some pairings beyond nearest neighbours, on the nearest pair's kinds of site, each relaxed once at its spin, with no search. A negative energy means that it's bound more strongly.", "pairings": [{"sites_apart_Å": 5.68, "energy_above_the_nearest_pair_eV": {"r2SCAN": -0.13}}]}}, "stable_charges_in_HSE06": [0, -1, -2], "charge_transition_levels": [{"transition": "(0/-1)", "above_valence_band_eV": {"HSE06": 0.34}, "below_conduction_band_in_HSE06_eV": 1.76}, {"transition": "(-1/-2)", "above_valence_band_eV": {"HSE06": 0.4, "r2SCAN": 0.35, "r2SCAN_in_the_large_cell": 0.35}, "below_conduction_band_in_HSE06_eV": 1.69}], "parts_alone": {"Be_Al": {"stable_charges_in_HSE06": [-1], "charge_transition_levels": []}}, "states": [{"method": "HSE06, with r²SCAN's change to the finer mesh in its energy", "charge": 0, "stable_for_fermi_levels_eV": [0.0, 0.34], "net_spin_μB": 0, "structure": "One Be lies 0.40 Å from a 4-fold site of Al, with 4 As at 2.18 to 2.57 Å. One Be lies 0.56 Å from a 4-fold site of Al, with 3 As at 2.21 to 2.22 Å. Those two atoms are 4.40 Å apart. Of the host's other atoms, these have drawn together: As–As from 4.01 to 2.72 Å.", "energy_eV": {"HSE06": 893.587}, "of_which_Kumagai_Oba_correction_eV": 0, "nearest_atoms": ["Be -1.56 0.03 1.56", "Be 1.56 -0.03 -1.56", "As -0.82 -1.88 0.82", "As -0.22 1.07 2.98", "As -2.98 1.06 0.22", "As 2.58 0.99 0.12", "As -0.12 0.99 -2.58", "As 2.59 -1.69 -2.59", "As -2.74 -1.93 2.74"], "next_state_found": {"method": "HSE06", "higher_by_eV": {"HSE06": 0.17}, "net_spin_μB": 2, "structure": "One Be lies on a 4-fold site of Al, with 4 As at 2.26 to 2.36 Å. One Be lies on a 4-fold site of Al, with 4 As at 2.27 to 2.35 Å. Those two atoms are 3.96 Å apart. Its largest moments, in μB, are 0.21 on As."}}, {"method": "HSE06, with r²SCAN's change to the finer mesh in its energy", "charge": -1, "stable_for_fermi_levels_eV": [0.34, 0.4], "net_spin_μB": 1, "structure": "One Be lies on a 4-fold site of Al, with 4 As at 2.28 to 2.35 Å. One Be lies on a 4-fold site of Al, with 4 As at 2.26 to 2.49 Å. Those two atoms are 3.98 Å apart. Its largest moments, in μB, are 0.25 on As.", "energy_eV": {"HSE06": 893.923}, "of_which_Kumagai_Oba_correction_eV": 0.165, "nearest_atoms": ["Be -1.41 0.00 1.41", "Be 1.41 0.00 -1.41", "As 0.03 1.26 -2.70", "As 2.69 1.26 -0.03", "As -0.12 1.28 2.78", "As -2.78 1.28 0.12", "As 2.69 -1.41 -2.69", "As -0.07 -1.34 0.08", "As -2.75 -1.40 2.75"]}, {"method": "HSE06, with r²SCAN's change to the finer mesh in its energy", "charge": -2, "stable_for_fermi_levels_eV": [0.4, 2.09], "net_spin_μB": 0, "structure": "One Be lies on a 4-fold site of Al, with 4 As at 2.29 to 2.32 Å. One Be lies on a 4-fold site of Al, with 4 As at 2.29 to 2.32 Å. Those two atoms are 3.89 Å apart.", "energy_eV": {"HSE06": 894.327}, "of_which_Kumagai_Oba_correction_eV": 0.53, "nearest_atoms": ["Be 0.00 1.38 1.38", "Be 0.00 -1.38 -1.38", "As 1.21 0.00 0.00", "As -1.35 -2.73 -0.09", "As -1.35 0.09 2.73", "As -1.35 2.74 0.09", "As -1.35 -0.09 -2.74", "As 1.30 -2.73 -2.74", "As 1.30 2.74 2.73"]}], "search": {"charges_tried": [-4, -3, -2, -1, 0, 1, 2], "r2SCAN_relaxations_in_the_small_cell": 347, "r2SCAN_relaxations_in_the_main_cell": 12, "HSE06_relaxations": 7}, "host_crystal": {"lattice": "relaxed in r²SCAN", "primitive_cell_Å": ["2.8390 -2.8390 0.0000", "-2.8390 0.0000 -2.8389", "2.8390 2.8390 0.0000"], "atoms_Å": ["Al 0.0000 0.0000 0.0000", "As 1.4195 -1.4195 -1.4195"], "static_permittivity_in_r2SCAN_xx_yy_zz": [10.2, 10.2, 10.2], "supercells": {"small": {"atoms": 64, "nearest_image_Å": 11.4}, "main": {"atoms": 216, "nearest_image_Å": 17.0, "matrix": [[-3, -6, -3], [-3, 0, 3], [-3, 0, -3]], "k_point": [0.23, -0.23, -0.25]}, "large": {"atoms": 512, "nearest_image_Å": 22.7}}}, "run_times": ["search of many r²SCAN relaxations, four at a time, in the small cell, 9 runs (64 atoms): 402 to 2,427 s each on 16 vCPUs (AMD EPYC).", "r²SCAN relaxation, in the main cell, 14 runs: 5 to 12 s each on one H100.", "HSE06 band edges, in the primitive cell (2 atoms): 7 s on 32 vCPUs (AMD EPYC).", "r²SCAN band edges, in the primitive cell, 2 runs (2 atoms): 5 to 24 s each on 32 vCPUs (AMD EPYC).", "HSE06 relaxation, in the main cell, 8 runs: 11 to 40 s each on one H100.", "r²SCAN single point, in the main cell on 2×2×2 k-points, 12 runs: 8 to 17 s each on one H100.", "r²SCAN single point, in the main cell, 4 runs: 4 to 7 s each on one H100.", "r²SCAN relaxation, in the large cell, 4 runs: 11 to 24 s each on one H100."]}